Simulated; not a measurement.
{"formula": "CdP2", "space_group": "P4_32_12", "property": "point defect", "of": {"defect": "S on P's site", "site": ["P", "8b", 0.0202, 0.0231, 0.626]}, "method": {"name": "r²SCAN supercell at one k-point, searched from several starting structures in PBEsol, corrected for its size, and set against HSE06's band edges", "program": "VASP 6.6.1, with our DFT code for the band edges and the permittivity, and pydefect 0.10.1 for the correction", "known_error": "Twenty donors' levels were 0.15 eV from measured ones on average, but the seven deeper than 0.1 eV were 0.4 off and the worst 1.4; formation energies were 0.5 eV off for Schottky and Frenkel pairs, nearly all in halides, and a like calculation of neutral oxygen vacancies was 0.8 eV off."}, "notes": ["Charges from +1 to −1 were calculated, in a supercell of 96 atoms whose images lie 10.6 Å apart. There, at one mean-value k-point, away from Γ, VASP relaxed eleven defect structures with PBEsol, and then, with r²SCAN, the best at each charge that the defect held. A relaxation stops, often at its first step in the second functional, once it is predicted to gain under 4 meV more in the first or 8 meV in the second, and that gain is counted. One that runs out of steps may have up to 50 meV left. The size correction (after Kumagai and Oba) uses a static permittivity of 10.4 to 10.8 by axis. Of two sites it is on the one that is lowest at a charge of +1, by 0.12 eV in PBEsol. Its other charges were started only there, and on another site its levels may differ.", "The remaining notes are on the crystal's structure and ground state.", "The gap in r²SCAN is typically 20 to 30% too narrow, by our tests."], "caution": "Some of these results are doubtful; see the notes after them.", "values": {"host_band_gap_eV": 2.14, "stable_charges": [1, 0, -1], "transition_levels": [{"charges": "+1/0", "above_valence_band_eV": 1.5, "below_conduction_band_eV": 0.64}, {"charges": "0/-1", "above_valence_band_eV": 1.53, "below_conduction_band_eV": 0.61}], "formation_energy_with_fermi_level_at_valence_band_top_eV": {"+1": 0.37, "0": 1.87, "-1": 3.4}, "formation_energy_with_fermi_level_in_mid_gap_eV": 1.44, "growth_for_these_energies": {"favours_the_defect": "most", "chemical_potentials_from_elements_at_0_K_eV": {"S": -1.11, "P": -0.05}, "in_equilibrium_with": ["solid CdP₄ from the Materials Project", "solid CdS from the Materials Project"]}, "unpaired_electrons": {"+1": 0, "0": 1, "-1": 0}, "capture_of_a_carrier": {"charge_before": 0, "captures": "hole", "zero_phonon_line_eV": 1.5, "relaxation_energy_eV": 0.75, "mean_phonon_energy_meV": 18, "huang_rhys_factor": 41.2, "classical_barrier_to_nonradiative_capture_eV": 0.19, "emission_peak_if_radiative_eV": 0.75, "emission_width_at_300_K_eV": 0.47}}, "structure": {"cell": {"a": 5.317, "c": 19.838}, "sites": [["Cd", "8b", 0.1264, 0.3477, 0.2016], ["P", "8b", 0.0202, 0.0231, 0.626], ["P", "8b", 0.1925, 0.7147, 0.4348]], "relaxed_in": "r²SCAN", "starting_structure": "a calculated one from the Materials Project"}, "ground_state": {"method": "r²SCAN", "program": "our DFT code", "energy_above_hull_meV_per_atom": 0, "magnetic_order": "none"}, "notes_on_the_results": {"notes": ["Aligned by the mean electrostatic potential, HSE06's valence-band top lies 0.28 eV below r²SCAN's, and its conduction-band bottom 0.20 eV above r²SCAN's, whose gap is 1.67 eV with the supercell's settings. Unless it is said below, a deep level stays put while those edges move, so its depth changes by that edge's shift.", "At a charge of +1, it has 2 P at 2.14 to 2.23 Å, where P had 2 P at 2.17 to 2.22 Å and 2 Cd at 2.60 Å (of which 2 Cd are now 2.83 Å away). At a charge of 0, with one unpaired electron and 77% of the atoms' spin on one P and one S, it has 1 P at 2.13 Å and 2 Cd at 2.65 Å, where P had 2 P at 2.17 to 2.22 Å and 2 Cd at 2.60 Å (of which 1 P is now 2.76 Å away), and lies 0.3 Å off the site. At a charge of −1, it has 1 P at 2.12 Å and 2 Cd at 2.58 to 2.63 Å, where P had 2 P at 2.17 to 2.22 Å and 2 Cd at 2.60 Å (of which 1 P is now 3.22 Å away), and lies 1.1 Å off the site.", "At a charge of 0 the defect can capture a hole from the valence-band top, which frees 1.50 eV. The atoms then move, by 4.3 amu^½ Å in mass-weighted distance, and give 0.75 eV to phonons, so the emission peaks at 0.75 eV. By the forces that set off that motion, the phonons' mean energy is 18 meV, and so the Huang–Rhys factor is 41. That makes the band 0.28 eV wide at half its height in the cold, and 0.47 eV at 300 K. The two states' parabolas cross 0.19 eV up, which is the classical barrier to capture without light. Any error in HSE06's gap passes into these energies. Stiff modes rule the phonons' mean energy, so the Huang–Rhys factor is a lower bound. In our tests in GaN, this method's emission peaks were 0.15 to 0.9 eV too low.", "The charge 0 is stable by only 0.01 eV, which is within this method's error, so it may not be stable at all. Only the nearest neighbours are listed, so longer bonds may be left out."]}, "run_times": {"this_property": ["Our DFT code, r²SCAN single point (24 atoms, 18 k-points): 18 s on 4 vCPUs (AMD EPYC).", "Our DFT code, HSE06 single point with band energies (24 atoms, 18 k-points, bands at 4 k-points): 2.9 min on 16 vCPUs (AMD EPYC).", "Our DFT code, r²SCAN single point with band energies (24 atoms, 36 k-points, bands at 4 k-points): 22 s on 4 vCPUs (AMD EPYC).", "Our DFT code, r²SCAN DFPT Γ-point phonons, permittivity and Born charges with their ground state (24 atoms, 32 k-points, further k-points of its own for the field's response): 2.2 min on 16 vCPUs (AMD EPYC).", "pydefect, finite-size charge corrections, 12 runs: 2 to 3 s each on 4 vCPUs (AMD EPYC), summing to 31 s.", "Its runs, timed or not, include those on the perfect crystal, and any on an element, but not those behind its hull of competing phases."]}}